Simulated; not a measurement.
{"formula": "NaAlSiO4", "space_group": "Pca2_1", "property": "orbital make-up of the electronic states", "method": {"name": "r²SCAN, with Löwdin's projections of the states", "program": "our DFT code", "known_error": "In our tests on 61 crystals, our DFT code and VASP agreed within 0.05 eV on a centre and 1 point on a share nine times in ten, but another choice of orbitals often changes a share by 10 to 60% of itself, and typically moves a centre by 0.1 eV, or by 0.3 for an early metal's d and 0.7 for a metal's p."}, "notes": ["Our DFT code projects the states on free atoms' orbitals, made orthogonal by Löwdin's method, and our own script averages over energy, so counts and shares are approximate.", "A shell's centre is the mean energy of the middle 80% of its filled states, over all its element's atoms, and its marks are the means around their 10% and 90% points. Its count includes its share of the bonds, so a formally empty shell has one too.", "What a shell has below the lowest energy that is counted, as in the 2s bands of N, O and F, is left out, so its count can be short.", "Energies are from the valence-band top, and states are counted down to −12 eV. A shell may have gaps between its marks, so its centre is a mean and needn't be a level. Weight in a distant band can pull a mark far out, and the centre too.", "The shares of the highest filled and the lowest empty state are means over any states that are degenerate with them. Those within 0.3 eV can differ, since a flatter band nearby can outweigh that state.", "The remaining notes are on the crystal's structure and ground state.", "The gap in r²SCAN is typically 20 to 30% too narrow, by our tests."], "caution": "Some of these results are doubtful; see the notes after them.", "structure": {"cell": {"a": 10.259, "b": 5.16, "c": 13.999}, "sites": [["Na", "4a", 0.0243, 0.0487, 0], ["Na", "4a", 0.2123, 0.5582, 0.2476], ["Al", "4a", 0.0274, 0.9404, 0.7491], ["Al", "4a", 0.2203, 0.5472, -0.003], ["Si", "4a", 0.0312, 0.4412, 0.6224], ["Si", "4a", 0.2225, 0.0468, 0.3741], ["O", "4a", 0.0024, 0.856, 0.1515], ["O", "4a", -0.0075, 0.6241, 0.7124], ["O", "4a", 0.0575, 0.4882, 0.0296], ["O", "4a", 0.0708, 0.9875, 0.3482], ["O", "4a", 0.1837, 0.483, 0.5975], ["O", "4a", 0.1908, 0.9628, 0.7825], ["O", "4a", 0.2632, 0.8754, 0.4667], ["O", "4a", 0.2444, 0.3517, 0.3979]], "relaxed_in": "r²SCAN", "starting_structure": "a measured one from the Crystallography Open Database"}, "values": {"filled_shells": {"Al 3p": {"electrons_per_atom": 0.7, "centre_eV": -3.32, "lower_mark_eV": -5.3, "upper_mark_eV": -1.3}, "Si 3p": {"electrons_per_atom": 0.9, "centre_eV": -3.79, "lower_mark_eV": -5.0, "upper_mark_eV": -1.8}, "O 2p": {"electrons_per_atom": 5.2, "centre_eV": -2.17, "lower_mark_eV": -5.2, "upper_mark_eV": -0.4}}, "shares_within_0.3_eV_of_the_valence_band_top_percent": {"O 2p": 98, "Al 3p": 1, "the rest": 1}, "shares_within_0.3_eV_of_the_conduction_band_bottom_percent": {"O 2p": 2, "Al 3p": 1, "the rest": 96}, "shares_of_the_highest_filled_state_percent": {"O 2p": 99, "the rest": 1}, "shares_of_the_lowest_empty_state_percent": {"the rest": 100}}, "ground_state": {"method": "r²SCAN", "program": "our DFT code", "energy_above_hull_meV_per_atom": 0, "magnetic_order": "none"}, "notes_on_the_results": {"notes": ["The rest of the states lies in shells that aren't named, such as most elements' outer s, or in no orbital, as between the atoms. At the conduction-band bottom it is so large that the named shells are a poor description. Most metals' empty p shells aren't projected on, so their neighbours' counts and shares take in part of that weight."]}, "run_times": {"this_property": ["Our DFT code, r²SCAN single point with density of states (56 atoms, 45 k-points, 264-point k-mesh for the density of states): 4.0 min on 16 vCPUs (AMD EPYC)."]}}